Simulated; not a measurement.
{"formula": "K2UO4", "space_group": "Pbam", "property": "refractive index and optical absorption", "method": {"name": "r²SCAN with spin–orbit coupling, by independent particles, with the shift that would give HSE06's gap without the coupling, and without excitons, local fields or phonons", "program": "dft", "known_error": "In our tests it missed 15 measured gaps of compounds of Tl, Pb or Bi by 0.4 eV on average, mostly too low, and eight refractive indices were 4% too high."}, "notes": ["Each transition is smeared by 0.1 eV, which limits how well an onset is placed.", "The remaining notes are on the crystal's structure and ground state.", "Where empty 5f levels set the gap, that in r²SCAN can be far narrower than a hybrid functional's, and we haven't tested it against measurement.", "With spin–orbit coupling a gap in r²SCAN is usually too narrow, so it needn't be nearer the real one than the gap without."], "caution": "Some of these results are doubtful; see the notes after them.", "structure": {"cell": {"a": 6.406, "b": 10.701, "c": 3.543}, "sites": [["K", "4g", 0.0566, 0.3212, 0], ["U", "2b", 0, 0, 0.5], ["O", "4g", 0.189, 0.0492, 0], ["O", "4h", 0.1242, 0.8377, 0.5]], "relaxed_in": "r²SCAN", "starting_structure": "a guess, made by putting other elements into another crystal's structure, and relaxing or resizing it with learned potentials"}, "values": {"refractive_index_at_long_wavelengths": 1.81, "electronic_permittivity": 3.29, "refractive_index_at_589_nm": 1.85, "refractive_index_at_589_nm_by_polarisation": {"along a": 1.75, "along b": 1.85, "along c": 1.95}, "birefringence_at_long_wavelengths": 0.173, "birefringence_at_589_nm": 0.2, "abbe_number": 30, "onset_of_direct_absorption_at_1_per_μm_eV": 4.02, "onset_above_band_gap_eV": 0.32, "onset_of_direct_absorption_at_10_per_μm_eV": 4.52, "direct_absorption_at_589_nm_per_μm": 0, "efficiency_of_an_ideal_solar_cell_0.5_μm_thick_by_direct_absorption_percent": 0.2}, "ground_state": {"method": "r²SCAN", "program": "dft", "energy_above_hull_meV_per_atom": 13, "magnetic_order": "none"}, "notes_on_the_results": {"notes": ["Every transition is moved up by 1.73 eV, which without the coupling would make the least direct gap 4.02 eV, as in HSE06. The coupling narrows r²SCAN's least direct gap by 0.29 eV, to 2.00 eV, which the shift makes 3.73 eV. It narrows r²SCAN's band gap by 0.29 eV, and the same change turns the 3.99 eV in HSE06 into 3.70 eV.", "Some polarisation reaches 1 per μm at 3.81 eV, and at 4.33 eV all of them do, a spread of 0.52 eV. By axis, it is first reached at 4.32 eV along a, 3.81 eV along b and 3.92 eV along c. In between, the strongest absorption falls back to 1.0 per μm, at 3.94 eV.", "Up to 11 eV, the mean ε₂, smoothed by 0.1 eV, has 6 peaks, of which the lowest in energy and the most prominent are 0.86 at 4.6 eV, 1.9 at 5.3 eV, 2.4 at 6.3 eV and 3.4 at 9.6 eV.", "Without the coupling, by the same functional and shift, absorption would reach 1 per μm at 4.12 eV, which is 0.13 eV above its band gap of 3.99 eV; the index at 589 nm would be 1.86; the Abbe number would be 30.4; a film's efficiency would be 0.0%.", "With an empty 5f shell, the real absorption can begin far under HSE06's gap. UO₃'s begins about 1 eV under it (Wei et al., Chem. Sci. 16, 6744, 2025), and uranyl salts absorb from 2.5 eV (Skrodzki et al., Sci. Rep. 8, 11629, 2018), though our HSE06 gives UO₂F₂ a gap of 5.0 eV. r²SCAN misplaces the f levels of uranium, so the transitions from or to them are unreliable.", "The remaining notes are on the crystal's structure and ground state.", "The crystal lies 13 meV per atom above another structure of this formula, a measured one (COD 1530199) in space group I4/mmm."]}, "run_times": {"this_property": ["r²SCAN single point (14 atoms, 48 k-points): 17 s on 4 vCPUs (Intel Xeon).", "HSE06 single point with band energies (14 atoms, 48 k-points, bands at 1 k-point): 1.7 min on 16 vCPUs (Intel Xeon).", "r²SCAN+SOC single point with band energies (14 atoms, 48 k-points, with a search for the band edges over many further k-points): 18 s on 16 vCPUs (Intel Xeon).", "r²SCAN+SOC single point with independent-particle optics (14 atoms, 135 k-points, 3,645-point k-mesh for the optics, 146 empty bands): 55 min on 32 vCPUs (Intel Xeon).", "r²SCAN single point with independent-particle optics (14 atoms, 135 k-points, 3,645-point k-mesh for the optics, 129 bands): 1.8 min on 16 vCPUs (Intel Xeon).", "r²SCAN single point with independent-particle optics (14 atoms, 72 k-points, 129 bands, k·p interpolation between the k-points): 54 s on 4 vCPUs (AMD EPYC).", "Together these used 31 vCPU-hours."]}}